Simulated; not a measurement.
{"formula": "Ba2CuTeO6", "space_group": "P-1", "property": "a calculation that gave no result", "of": "the optical frequencies, with the atoms that move in each", "method": {"name": "lattice dynamics at Γ, starting from the crystal as relaxed in HSEsol", "program": "our DFT code", "in_general": "The harmonic frequencies at the zone centre of the primitive cell are calculated in the ground state's own method and magnetic order, for a metal or an insulator. They leave out the longitudinal shift, anharmonicity and the rest of the zone, so they can't show that a crystal is stable. Against 15 or more crystals' measurements, r²SCAN's and HSE06's highest frequency was typically 2 or 3% off, more if soft. Our DFT code gives the force constants, or VASP the forces on displaced atoms, from which our own scripts take them. The scripts impose the crystal's symmetry and the acoustic sum rule, and find the modes."}, "notes": ["Its times may leave out other runs that it had begun."], "structure": {"cell": {"a": 5.657, "b": 5.814, "c": 10.005, "alpha": 74.08, "beta": 88.52, "gamma": 61.03}, "sites": [["Ba", "2i", 0.1285, 0.7392, 0.3795], ["Ba", "2i", 0.293, 0.4349, 0.8493], ["Cu", "2i", 0.3946, 0.1868, 0.2144], ["Te", "1a", 0, 0, 0], ["Te", "1f", 0.5, 0, 0.5], ["O", "2i", 0.1497, 0.6426, 0.1289], ["O", "2i", 0.1592, 0.1003, 0.125], ["O", "2i", 0.1661, 0.2004, 0.3763], ["O", "2i", 0.3308, 0.8754, 0.9132], ["O", "2i", 0.3717, 0.2731, 0.5952], ["O", "2i", 0.3802, 0.795, 0.6418]], "relaxed_in": "HSEsol", "starting_structure": "a calculated one from the Open Quantum Materials Database"}, "notes_on_the_results": {"notes": ["It was stopped before it finished."]}, "run_times": {"this_calculation": ["Our DFT code, HSEsol DFPT Γ-point phonons with their ground state, unfinished (40 atoms, 12 k-points, spin-polarised): 13 h on 32 vCPUs (Intel Xeon)."]}}